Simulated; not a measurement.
{"formula": "Y2ScAl3", "space_group": "P4/mmm", "property": "orbital make-up of the electronic states", "method": {"name": "r²SCAN, with Löwdin's projections of the states", "program": "our DFT code", "known_error": "In our tests on 61 crystals, our DFT code and VASP agreed within 0.05 eV on a centre and 1 point on a share nine times in ten, but another choice of orbitals often changes a share by 10 to 60% of itself, and typically moves a centre by 0.1 eV, or by 0.3 for an early metal's d and 0.7 for a metal's p."}, "notes": ["Our DFT code projects the states on free atoms' orbitals, made orthogonal by Löwdin's method, and our own script averages over energy, so counts and shares are approximate.", "A shell's centre is the mean energy of the middle 80% of its filled states, over all its element's atoms, and its marks are the means around their 10% and 90% points. Its count includes its share of the bonds, so a formally empty shell has one too.", "Energies are from the Fermi level, and states are counted down to −17 eV. A shell may have gaps between its marks, so its centre is a mean and needn't be a level. Weight in a distant band can pull a mark far out, and the centre too.", "Densities of states are of both spins, and are converged to about 5%, except beside narrow peaks and in dips. Those at the Fermi level are averaged over about 0.1 eV, so beside a steep edge they take in its tail.", "The rest of the states lies in shells that aren't named, such as most elements' outer s, or in no orbital, as between the atoms. Most metals' empty p shells aren't projected on, so their neighbours' counts and shares take in part of that weight.", "The d shells of Y and Sc are wide enough to take in part of the neighbours' states, so their weight in the filled states and at the Fermi level can be too high."], "structure": {"cell": {"a": 3.529, "c": 10.588}, "sites": [["Y", "2g", 0, 0, 0.325], ["Sc", "1a", 0, 0, 0], ["Al", "1d", 0.5, 0.5, 0.5], ["Al", "2h", 0.5, 0.5, 0.1456]], "relaxed_in": "r²SCAN", "starting_structure": "a calculated one from the Alexandria database"}, "values": {"filled_shells": {"Y 4d": {"electrons_per_atom": 2.3, "centre_eV": -2.17, "lower_mark_eV": -5.3, "upper_mark_eV": -0.5}, "Sc 3d": {"electrons_per_atom": 1.9, "centre_eV": -1.93, "lower_mark_eV": -4.9, "upper_mark_eV": -0.4}, "Al 3p": {"electrons_per_atom": 2.2, "centre_eV": -2.48, "lower_mark_eV": -5.4, "upper_mark_eV": -1.0}}, "states_at_the_fermi_level_per_eV_per_atom": 0.4, "mean_states_per_eV_per_atom_in_ranges_from_the_fermi_level": {"−1.5 to 0 eV": 0.5, "−0.3 to 0 eV": 0.33, "0 to 0.3 eV": 0.52, "0 to 1.5 eV": 1.0}, "shares_at_the_fermi_level_percent": {"Y 4d": 38, "Sc 3d": 27, "Al 3p": 18, "the rest": 16}, "states_at_the_fermi_level_per_eV_per_atom_of_its_element": {"Y 4d": 0.47, "Sc 3d": 0.65, "Al 3p": 0.15}}, "ground_state": {"method": "r²SCAN", "program": "our DFT code", "energy_above_hull_meV_per_atom": 41, "magnetic_order": "none"}, "notes_on_the_results": {"notes": ["Within 1.5 eV of the Fermi level the density of states, per eV and atom and averaged over about 0.1 eV, is highest (1.41) at +0.90 eV. Within 1.5 eV of the Fermi level it is lowest (0.32) at −0.10 eV.", "The remaining notes are on the crystal's structure and ground state.", "The crystal lies 41 meV per atom above another structure of this formula, one from our own calculations in space group P6_3/mmc."]}, "run_times": {"this_property": ["Our DFT code, r²SCAN single point with density of states (6 atoms, 400 k-points, 2,527-point k-mesh for the density of states): 19 s on 4 vCPUs (AMD EPYC)."]}}